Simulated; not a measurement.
{"series": "Wet etching by water, with 3 further water molecules: Si–Si bonds of a centre with H in cages cut from silicon", "what_changes": "the site", "about": "These values are gathered from the members' own records, and the series may have further members that aren't given here. A pair of members is compared in the methods that have both. The methods disagree on it if two put it in opposite orders, each by more than any stated margin, and it's otherwise too close to tell if one is within that margin. Signs are counted likewise. A percentage is null where the mean size is within the margin. Agreement between methods doesn't show that they're right.", "quantities": [{"quantity": "the free-energy barrier at 25 °C, in kJ/mol, as the largest rise from the separate reactants, their complex or an intermediate", "methods_and_checks": ["Each cluster is a free molecule, whose name gives the bond that breaks after a dash, or as atoms 1 and 2 of its SMILES, and one step's rate isn't a film's etch rate. The functionals' values are def2-TZVPD single points by PySCF 2.15.1, in SMD water unless another continuum is named, on B3LYP-D4's structures, which a learned potential proposed, and with B3LYP-D4's vibrations. Any CCSD(T) is Psi4 1.11's DLPNO, with MP2's correction to the basis limit and ωB97M-V's solvation. The separate reactants are the cluster alone, and the etchant with its waters, each at 1 mol/L but for water, which is pure. Every method's barrier is along the path whose top is the lowest found by ωB97M-V, though it may start from a minimum beside that path, and every method's highest free energy is on that same path, which needn't be the lowest by the other methods. These calculations missed their check against measurements. ωB97M-V's barriers are 13 kJ/mol (17%) off on average for molecules in water, and order 49 of 53 clearly different pairs rightly, but its differences are about as far off as the measured ones are large. Against films' etch rates it's 27 kJ/mol (30%) off for Si, Ge and their compounds, and 44 (54%) too low for metals' oxides. It orders only 24 of 35 clear pairs of films rightly, and wrongly makes nitride faster than silica in dilute HF, and Ge slower than Si in H₂O₂."], "members": [{"member": "SiH–Si at a corner of a ten-atom cage cut from silicon and capped with H, as on a (111) face", "note": "Associative.", "ωB97M-V": 139.7, "PBE0-D3(BJ)": 131.2, "r²SCAN-D4": 127.1, "LC-ωPBE-D3(BJ)": 151.5, "ωB97M-V in C-PCM": 151.5}, {"member": "SiH₂–Si on an edge of a ten-atom cage cut from silicon and capped with H, as on a (100) face", "note": "Direct. Its record lists a doubt.", "ωB97M-V": 121.6, "PBE0-D3(BJ)": 126.8, "r²SCAN-D4": 120.3, "LC-ωPBE-D3(BJ)": 144.1, "ωB97M-V in C-PCM": 133.6}, {"member": "SiH–Si across the dimer of a nine-atom cage cut from Si(100) and capped with H", "note": "Direct.", "ωB97M-V": 96.8, "PBE0-D3(BJ)": 92.0, "r²SCAN-D4": 91.8, "LC-ωPBE-D3(BJ)": 105.9, "ωB97M-V in C-PCM": 106.7}, {"member": "SiH–Si under the dimer of a nine-atom cage cut from Si(100) and capped with H", "note": "Direct. Its record lists a doubt.", "ωB97M-V": 128.7, "PBE0-D3(BJ)": 127.3, "r²SCAN-D4": 124.1, "LC-ωPBE-D3(BJ)": 140.7, "ωB97M-V in C-PCM": 142.0}], "agreement": {"margin": 4.0, "all methods": {"on_each_member's_sign": {"agree": 4, "disagree": 0}, "on_each_pair's_order": {"agree": 4, "disagree": 0, "too_close_to_tell": 2}}, "PBE0-D3(BJ) against ωB97M-V": {"on_each_member's_sign": {"agree": 4, "disagree": 0}, "on_each_pair's_order": {"agree": 4, "disagree": 0, "too_close_to_tell": 2}, "mean_difference": -2.37, "mean_absolute_difference_as_percent_of_the_mean_size": 4.1, "mean_absolute_difference_in_changes_between_members_as_percent_of_their_mean_size": 32.8}, "r²SCAN-D4 against ωB97M-V": {"on_each_member's_sign": {"agree": 4, "disagree": 0}, "on_each_pair's_order": {"agree": 4, "disagree": 0, "too_close_to_tell": 2}, "mean_difference": -5.87, "mean_absolute_difference_as_percent_of_the_mean_size": 4.8, "mean_absolute_difference_in_changes_between_members_as_percent_of_their_mean_size": 25.3}, "LC-ωPBE-D3(BJ) against ωB97M-V": {"on_each_member's_sign": {"agree": 4, "disagree": 0}, "on_each_pair's_order": {"agree": 5, "disagree": 0, "too_close_to_tell": 1}, "mean_difference": 13.9, "mean_absolute_difference_as_percent_of_the_mean_size": 11.4, "mean_absolute_difference_in_changes_between_members_as_percent_of_their_mean_size": 29.7}, "ωB97M-V in C-PCM against ωB97M-V": {"on_each_member's_sign": {"agree": 4, "disagree": 0}, "on_each_pair's_order": {"agree": 6, "disagree": 0}, "mean_difference": 11.8, "mean_absolute_difference_as_percent_of_the_mean_size": 9.7, "mean_absolute_difference_in_changes_between_members_as_percent_of_their_mean_size": 7.7}}}, {"quantity": "the path's highest free energy above the separate reactants at 25 °C, in kJ/mol", "methods_and_checks": ["Each cluster is a free molecule, whose name gives the bond that breaks after a dash, or as atoms 1 and 2 of its SMILES, and one step's rate isn't a film's etch rate. The functionals' values are def2-TZVPD single points by PySCF 2.15.1, in SMD water unless another continuum is named, on B3LYP-D4's structures, which a learned potential proposed, and with B3LYP-D4's vibrations. Any CCSD(T) is Psi4 1.11's DLPNO, with MP2's correction to the basis limit and ωB97M-V's solvation. The separate reactants are the cluster alone, and the etchant with its waters, each at 1 mol/L but for water, which is pure. Every method's barrier is along the path whose top is the lowest found by ωB97M-V, though it may start from a minimum beside that path, and every method's highest free energy is on that same path, which needn't be the lowest by the other methods. These calculations missed their check against measurements. ωB97M-V's barriers are 13 kJ/mol (17%) off on average for molecules in water, and order 49 of 53 clearly different pairs rightly, but its differences are about as far off as the measured ones are large. Against films' etch rates it's 27 kJ/mol (30%) off for Si, Ge and their compounds, and 44 (54%) too low for metals' oxides. It orders only 24 of 35 clear pairs of films rightly, and wrongly makes nitride faster than silica in dilute HF, and Ge slower than Si in H₂O₂."], "members": [{"member": "SiH–Si at a corner of a ten-atom cage cut from silicon and capped with H, as on a (111) face", "ωB97M-V": 139.7, "PBE0-D3(BJ)": 131.2, "r²SCAN-D4": 127.1, "LC-ωPBE-D3(BJ)": 151.5, "ωB97M-V in C-PCM": 151.5}, {"member": "SiH₂–Si on an edge of a ten-atom cage cut from silicon and capped with H, as on a (100) face", "ωB97M-V": 121.6, "PBE0-D3(BJ)": 126.8, "r²SCAN-D4": 120.3, "LC-ωPBE-D3(BJ)": 144.1, "ωB97M-V in C-PCM": 133.6}, {"member": "SiH–Si across the dimer of a nine-atom cage cut from Si(100) and capped with H", "ωB97M-V": 96.8, "PBE0-D3(BJ)": 92.0, "r²SCAN-D4": 91.8, "LC-ωPBE-D3(BJ)": 105.9, "ωB97M-V in C-PCM": 106.7}, {"member": "SiH–Si under the dimer of a nine-atom cage cut from Si(100) and capped with H", "ωB97M-V": 128.7, "PBE0-D3(BJ)": 127.3, "r²SCAN-D4": 124.1, "LC-ωPBE-D3(BJ)": 140.7, "ωB97M-V in C-PCM": 142.0}], "agreement": {"margin": 4.0, "all methods": {"on_each_member's_sign": {"agree": 4, "disagree": 0}, "on_each_pair's_order": {"agree": 4, "disagree": 0, "too_close_to_tell": 2}}, "PBE0-D3(BJ) against ωB97M-V": {"on_each_member's_sign": {"agree": 4, "disagree": 0}, "on_each_pair's_order": {"agree": 4, "disagree": 0, "too_close_to_tell": 2}, "mean_difference": -2.37, "mean_absolute_difference_as_percent_of_the_mean_size": 4.1, "mean_absolute_difference_in_changes_between_members_as_percent_of_their_mean_size": 32.8}, "r²SCAN-D4 against ωB97M-V": {"on_each_member's_sign": {"agree": 4, "disagree": 0}, "on_each_pair's_order": {"agree": 4, "disagree": 0, "too_close_to_tell": 2}, "mean_difference": -5.87, "mean_absolute_difference_as_percent_of_the_mean_size": 4.8, "mean_absolute_difference_in_changes_between_members_as_percent_of_their_mean_size": 25.3}, "LC-ωPBE-D3(BJ) against ωB97M-V": {"on_each_member's_sign": {"agree": 4, "disagree": 0}, "on_each_pair's_order": {"agree": 5, "disagree": 0, "too_close_to_tell": 1}, "mean_difference": 13.9, "mean_absolute_difference_as_percent_of_the_mean_size": 11.4, "mean_absolute_difference_in_changes_between_members_as_percent_of_their_mean_size": 29.7}, "ωB97M-V in C-PCM against ωB97M-V": {"on_each_member's_sign": {"agree": 4, "disagree": 0}, "on_each_pair's_order": {"agree": 6, "disagree": 0}, "mean_difference": 11.8, "mean_absolute_difference_as_percent_of_the_mean_size": 9.7, "mean_absolute_difference_in_changes_between_members_as_percent_of_their_mean_size": 7.7}}}, {"quantity": "the free energy of the whole reaction with the neutral reagent, between separate molecules with no explicit water at 25 °C, in kJ/mol", "methods_and_checks": ["Each cluster is a free molecule, whose name gives the bond that breaks after a dash, or as atoms 1 and 2 of its SMILES, and one step's rate isn't a film's etch rate. The functionals' values are def2-TZVPD single points by PySCF 2.15.1, in SMD water unless another continuum is named, on B3LYP-D4's structures, which a learned potential proposed, and with B3LYP-D4's vibrations. Any CCSD(T) is Psi4 1.11's DLPNO, with MP2's correction to the basis limit and ωB97M-V's solvation. The separate reactants are the cluster alone, and the etchant with its waters, each at 1 mol/L but for water, which is pure.", "Against eight measured equilibria, ωB97M-V's net reactions are 28 kJ/mol (109%) too favourable for the four in which HF replaces a borate's OH, and 6 (47%) off on average for the rest."], "members": [{"member": "SiH–Si at a corner of a ten-atom cage cut from silicon and capped with H, as on a (111) face", "ωB97M-V": -21.1, "PBE0-D3(BJ)": -3.4, "r²SCAN-D4": -17.6, "LC-ωPBE-D3(BJ)": -3.9, "CCSD(T)": -12.3, "ωB97M-V in C-PCM": -22.0}, {"member": "SiH₂–Si on an edge of a ten-atom cage cut from silicon and capped with H, as on a (100) face", "ωB97M-V": -30.1, "PBE0-D3(BJ)": -11.1, "r²SCAN-D4": -24.7, "LC-ωPBE-D3(BJ)": -14.2, "CCSD(T)": -21.5, "ωB97M-V in C-PCM": -32.1}, {"member": "SiH–Si across the dimer of a nine-atom cage cut from Si(100) and capped with H", "ωB97M-V": -41.3, "PBE0-D3(BJ)": -25.1, "r²SCAN-D4": -39.0, "LC-ωPBE-D3(BJ)": -30.2, "CCSD(T)": -32.7, "ωB97M-V in C-PCM": -43.9}, {"member": "SiH–Si under the dimer of a nine-atom cage cut from Si(100) and capped with H", "ωB97M-V": -38.3, "PBE0-D3(BJ)": -21.0, "r²SCAN-D4": -33.9, "LC-ωPBE-D3(BJ)": -26.2, "CCSD(T)": -28.6, "ωB97M-V in C-PCM": -38.5}], "agreement": {"margin": 4.0, "all methods": {"on_each_member's_sign": {"agree": 3, "disagree": 0, "too_close_to_tell": 1}, "on_each_pair's_order": {"agree": 5, "disagree": 0, "too_close_to_tell": 1}}, "PBE0-D3(BJ) against ωB97M-V": {"on_each_member's_sign": {"agree": 3, "disagree": 0, "too_close_to_tell": 1}, "on_each_pair's_order": {"agree": 5, "disagree": 0, "too_close_to_tell": 1}, "mean_difference": 17.5, "mean_absolute_difference_as_percent_of_the_mean_size": 53.7, "mean_absolute_difference_in_changes_between_members_as_percent_of_their_mean_size": 12.8}, "r²SCAN-D4 against ωB97M-V": {"on_each_member's_sign": {"agree": 4, "disagree": 0}, "on_each_pair's_order": {"agree": 5, "disagree": 0, "too_close_to_tell": 1}, "mean_difference": 3.9, "mean_absolute_difference_as_percent_of_the_mean_size": 11.9, "mean_absolute_difference_in_changes_between_members_as_percent_of_their_mean_size": 14.8}, "LC-ωPBE-D3(BJ) against ωB97M-V": {"on_each_member's_sign": {"agree": 3, "disagree": 0, "too_close_to_tell": 1}, "on_each_pair's_order": {"agree": 5, "disagree": 0, "too_close_to_tell": 1}, "mean_difference": 14.1, "mean_absolute_difference_as_percent_of_the_mean_size": 43.0, "mean_absolute_difference_in_changes_between_members_as_percent_of_their_mean_size": 32.1}, "CCSD(T) against ωB97M-V": {"on_each_member's_sign": {"agree": 4, "disagree": 0}, "on_each_pair's_order": {"agree": 5, "disagree": 0, "too_close_to_tell": 1}, "mean_difference": 8.92, "mean_absolute_difference_as_percent_of_the_mean_size": 27.3, "mean_absolute_difference_in_changes_between_members_as_percent_of_their_mean_size": 5.1}, "ωB97M-V in C-PCM against ωB97M-V": {"on_each_member's_sign": {"agree": 4, "disagree": 0}, "on_each_pair's_order": {"agree": 5, "disagree": 0, "too_close_to_tell": 1}, "mean_difference": -1.43, "mean_absolute_difference_as_percent_of_the_mean_size": 4.4, "mean_absolute_difference_in_changes_between_members_as_percent_of_their_mean_size": 12.1}}}]}